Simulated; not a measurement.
{"film": "amorphous In–Ga–Zn oxide (In:Ga:Zn = 3:2:1)", "defect": "an added O₂ molecule", "series": "O₂ molecules in amorphous In–Ga–Zn oxide (In:Ga:Zn = 3:2:1), from site to site", "method": "Plane-wave PAW DFT in our DFT code, at the one k-point (¼, ¼, ¼) and at the film's own fixed lattice. r²SCAN found the structures, with the middle of a smooth cutoff at 330 eV in the searches and then at 540 eV. HSE06, DD-PBE0 and HISS are single points at those structures, at 510 eV. DD-PBE0 has 1/ε∞ = 0.267 of exact exchange, by the film's calculated ε∞, and HISS is a double range-separated hybrid. An even number of electrons was relaxed without spin, and then tested for a lower magnetic state in r²SCAN, but not in the hybrids. \"HSE06, relaxed\" is no single point, but has each structure converged again in HSE06. At each charge DFT relaxed starting structures about the site. Where a first round of those gave a form of the wanted sort, with an even number of electrons, a learned potential proposed more. The lowest form of that sort was taken, which needn't be the lowest in the cell. Where hops were searched, it then settled, step by step, into any lower minimum that it reaches with its charge kept, either over less than 0.2 eV or, if that minimum is no hop away, by a way no higher than its lowest hop. The film wasn't annealed about it. The two added O stay bonded: as a molecule at 0, a superoxide at −1 and a peroxide at −2. Unlike other even forms, the molecule was relaxed with spin, as a triplet, and has to keep at least 1.4 of its spin of 2 on its own atoms. Two separate added O may lie lower, and so may the charge −4, as two oxide ions. The first starts lay within about 3.5 Å of the chosen O, and were followed wherever they relaxed to. No dispersion correction was added, which would lower a molecule's energy in the film. Its turning and rattling are treated as harmonic vibrations, which is crude in a wide void. A formation energy has the Fermi level at the same method's conduction edge, counts O from ½O₂ at rest, and has Kumagai and Oba's correction for a charge's images. A level (q/q′) is the Fermi level at which those charges' lowest forms tie. Unless they say otherwise, levels are counted from the same method's conduction edge in the perfect cell, with its atoms at rest, so a positive one is in the band. The valence edge is that cell's highest filled level, and a level under it means that the holes would rather be in the band. Two charges' forms may lie at different places, and what is calculated from both then includes the energy of that move. The edges are from a 2×2×2 mesh through Γ. Electrons that spread over more than a quarter of the atoms are the band's, and give no value. Atoms' charges and spins, lengths and harmonic wavenumbers are r²SCAN's, the last with all but the defect's own atoms held. A free energy adds the ideal gases, those atoms' modes and an O₂'s spin states, less the chosen O's three modes for each O of the film that those atoms include or replace, and no other change in the film's vibrations or edges. To see whether the glass itself had relaxed, each of r²SCAN's forms was undone and relaxed, which can miss a gain. A form one hop away wasn't, and may include one. It's the end of a hop that was recorded, and others may end lower. In, Ga and Zn count as bonded to O, F or N within 2.65, 2.35 and 2.5 Å, and to Cl within 0.35 more. Two anions are bonded within 2.1 Å, or 2.3 with Cl. A metal's count of O leaves out an added O₂. Its bond to O is broken or made if it passes that length by 0.15 Å on both sides. Coordinates are in Å from the middle of the defect's anions, or from the O that has most of a lone hole, as are a form's distances to the chosen site and to other forms. The film's change leaves out any atom that is added or taken out, with its bonds.", "film's_making": "The film is modelled by 8 cubic, periodic and stoichiometric cells of 174 atoms, with no surface and no hydrogen of their own. A learned potential cooled each from a melt, at 10 K/ps from 1,900 to 700 K, at no pressure. r²SCAN relaxed the cells to zero pressure, though a cube keeps a shear stress of about 1 GPa, and aged them: it put a vacancy (neutral, and +2) or a proton at each O, or a hydride beside each metal atom, relaxed, undid that and relaxed again, and kept any form that was over 0.04 eV lower with no O–O or metal–metal bond. A wider search can still find lower ones. A sputtered or ALD film isn't made so, and its structure may differ.", "known_errors": "At 30 sites of ten such defects in three compositions, r²SCAN's search was repeated with up to twice the starts and other random shakes. Of their 55 forms, 51 kept their energy within 0.05 eV. The other four differed by 0.3 to 0.5 eV (20 to 35% of r²SCAN's mean gap), two each way, so a search can miss a lower form. In cells four times as large, relaxed again in r²SCAN at the lower cutoff and with no new search, 55 formation energies moved by 0.13 eV, and 39 levels by 0.12 (root mean squares; both about 9% of that gap). Those of charged added O, of two holes and of two trapped electrons moved by up to 0.5. At the same structures, 16 r²SCAN levels differed in VASP by 0.04 eV, and 47 formation energies by 0.08 (root mean squares; 3 and 6% of that gap). From each method's conduction edge, 27 two-electron levels of added O, and of N, F or Cl in an O's place, lay on average 0.60 eV higher in r²SCAN than in the RPA with G₀W₀'s edge, and 0.42 higher in HSE06 (20 and 14% of G₀W₀'s gap). DD-PBE0's and HISS's differed from the RPA's by 2 and 4% of it (root mean squares).", "lab_check": "No energy or level of this defect in an amorphous film was compared with a measurement, so those and their trends with composition are unchecked. We found no sound measured energy of a peroxide of In, Ga or Zn. In crystals, the enthalpies of making Li₂O₂, SrO₂ and BaO₂ from their metals' oxides and O₂ were compared with measured ones, at 298 K and with r²SCAN's harmonic modes. HSE06's were too high by 0.29 eV for each added O (a root mean square; 49% of their size), which misses our bar of 0.2 eV, DD-PBE0's by 49%, HISS's by 41% and r²SCAN's by 27%. HSE06's changes between metals were off by 17% of the measured changes, within our bar of 50%. HSE06's gap of amorphous InGaZnO₄ is 21% under measured ones, and DD-PBE0's and HISS's are 8 to 9% over.", "cell": {"atoms": "In36 Ga24 Zn12 O102", "side_Å": 13.09, "film's_density_g/cm³": 6.15}, "site": "cell 6, site 107, an O that was chosen beside its cell's widest void", "cell's_gap_eV": {"r²SCAN": 1.32, "HSE06": 2.42, "DD-PBE0": 3.28, "HISS": 3.38, "HSE06, relaxed": 2.48}, "calculated_static_permittivity_in_the_correction": 14.0, "charges": [{"charge": "0", "starting_structures": "28, of which 4 shared their charge with a band, or had another spin on the molecule", "it_is": "a triplet O₂ molecule", "bonds": ["O–O at 1.212 Å"], "its_anions": [{"atom": "O", "its_metals_(and_how_many_O_each_has)": "none", "Bader_charge_e": -0.05, "spin": 0.91}, {"atom": "O", "its_metals_(and_how_many_O_each_has)": "none", "Bader_charge_e": -0.12, "spin": 0.85}], "from_the_chosen_site_Å": 2.52, "film's_change": {"furthest_move": "O by 0.48 Å", "bonds_broken": "1 In–O and 1 Zn–O", "bonds_made": "2 In–O"}, "its_own_atoms'_wavenumbers_cm⁻¹": [1507, 249, 233, 180, 130, 106], "formation_energy_eV": {"r²SCAN": 0.89, "HSE06": 1.37, "DD-PBE0": 1.35, "HISS": 1.29, "HSE06, relaxed": 1.36}, "to_add_for_a_free_energy_eV": {"against": "0.2 bar of O₂", "100 °C": 0.65, "250 °C": 0.89}}, {"charge": "−1", "starting_structures": "14, of which 1 shared their charge with a band, or had another spin on the molecule", "it_is": "a superoxide ion", "bonds": ["O–O at 1.321 Å"], "its_anions": [{"atom": "O", "its_metals_(and_how_many_O_each_has)": "Ga at 2.12 Å (5 O), In at 2.45 Å (6 O)", "Bader_charge_e": -0.44, "spin": 0.44}, {"atom": "O", "its_metals_(and_how_many_O_each_has)": "In at 2.33 Å (5 O)", "Bader_charge_e": -0.37, "spin": 0.47}], "from_the_chosen_site_Å": 2.25, "film's_change": {"furthest_move": "O by 0.51 Å", "move_over_0.5_Å": "1 O"}, "atoms_within_3.5_Å_xyz": "O 0.40 -0.48 0.20; O -0.40 0.49 -0.20; Ga -0.76 -1.80 1.39; O -1.14 -2.42 -0.40; In 0.10 1.75 -2.08; O 1.78 0.62 -2.02; O 2.33 1.29 0.86; In 2.73 -0.53 -0.58; O -2.17 -0.55 1.82; O 0.30 -1.04 2.80; Ga -2.04 -1.50 -1.72; O -1.28 -0.15 -2.81; O -0.15 3.14 -0.50; In 1.95 0.20 2.60; In 1.00 2.96 1.20", "its_own_atoms'_wavenumbers_cm⁻¹": [1186, 434, 317, 263, 171, 129], "highest_filled_Kohn–Sham_level,_where_it's_over_the_valence_edge_and_lies_at_the_defect,_from_the_conduction_edge_eV": {"r²SCAN": -0.63, "HSE06": -1.79, "DD-PBE0": -2.67, "HISS": -2.86, "HSE06, relaxed": -1.76}, "formation_energy_eV": {"r²SCAN": 0.51, "HSE06": 0.78, "DD-PBE0": 0.39, "HISS": 0.25, "HSE06, relaxed": 0.71}, "of_which_the_images'_correction_in_r²SCAN_eV": 0.09, "to_add_for_a_free_energy_eV": {"against": "0.2 bar of O₂", "100 °C": 0.7}}, {"charge": "−2", "starting_structures": "40", "it_is": "a peroxide ion", "bonds": ["O–O at 1.475 Å"], "its_anions": [{"atom": "O", "its_metals_(and_how_many_O_each_has)": "Ga at 1.93 Å (3 O), In at 2.39 Å (5 O)", "Bader_charge_e": -0.72}, {"atom": "O", "its_metals_(and_how_many_O_each_has)": "Ga at 2.04 Å (5 O), In at 2.33 Å (6 O), In at 2.59 Å (5 O)", "Bader_charge_e": -0.72}], "from_the_chosen_site_Å": 2.25, "film's_change": {"furthest_move": "Zn by 0.88 Å", "move_over_0.5_Å": "1 Zn, 1 Ga and 1 O", "bonds_broken": "1 Ga–O and 1 Zn–O", "bonds_made": "1 Zn–O"}, "its_own_atoms'_wavenumbers_cm⁻¹": [889, 512, 430, 325, 298, 211], "highest_filled_Kohn–Sham_level,_where_it's_over_the_valence_edge_and_lies_at_the_defect,_from_the_conduction_edge_eV": {"r²SCAN": -0.42, "HSE06": -1.52, "DD-PBE0": -2.39, "HISS": -2.54, "HSE06, relaxed": -1.44}, "formation_energy_eV": {"r²SCAN": 0.7, "HSE06": 0.85, "DD-PBE0": 0.1, "HISS": -0.03, "HSE06, relaxed": 0.69}, "of_which_the_images'_correction_in_r²SCAN_eV": 0.4, "to_add_for_a_free_energy_eV": {"against": "0.2 bar of O₂", "100 °C": 0.77}}], "between_the_charges'_forms_in_r²SCAN_Å": {"0 and −1": 0.7, "0 and −2": 0.8, "−1 and −2": 0.1}, "levels_from_the_conduction_edge_eV": {"(0/−2)": {"r²SCAN": -0.1, "HSE06": -0.26, "DD-PBE0": -0.63, "HISS": -0.66, "HSE06, relaxed": -0.34}, "(0/−1)": {"r²SCAN": -0.38, "HSE06": -0.59, "DD-PBE0": -0.96, "HISS": -1.03, "HSE06, relaxed": -0.65}, "(−1/−2)": {"r²SCAN": 0.18, "HSE06": 0.06, "DD-PBE0": -0.29, "HISS": -0.28, "HSE06, relaxed": -0.03}}, "correlation_energy_U,_the_second_electron's_level_less_the_first's_eV": {"r²SCAN": 0.56, "HSE06": 0.66, "DD-PBE0": 0.67, "HISS": 0.75, "HSE06, relaxed": 0.62}, "stablest_of_these_charges_at_the_conduction_edge,_before_any_hop": {"r²SCAN": "−1", "HSE06": "−1", "DD-PBE0": "−2", "HISS": "−2", "HSE06, relaxed": "−2"}, "those_methods_agree_on_it": false, "note_on_the_runs": "A run of rough relaxations has up to four, with the time of all and the steps of the longest.", "run_times": ["rough r²SCAN relaxations of a search, in our DFT code, 8 runs (174 to 176 atoms): 59 to 2,606 s each on 8 vCPUs (AMD EPYC, AMD EPYC 9755).", "rough r²SCAN relaxations of a search, in our DFT code, 27 runs (174 to 176 atoms): 99 to 1,129 s each on 4 vCPUs (AMD EPYC, Intel Xeon).", "relaxations with a learned potential, and not DFT, 2 runs (176 atoms): 9 s each on one shared H100.", "r²SCAN relaxation and single point, in our DFT code (176 atoms): 829 s on 16 vCPUs (AMD EPYC).", "single points in HSE06, DD-PBE0, HISS, with the search for lower states, in our DFT code, 3 runs (176 atoms): 45 to 205 s each on one H100.", "HSE06 relaxation and single point, in our DFT code, 3 runs (176 atoms): 25 to 116 s each on one H100.", "r²SCAN force constants by finite differences, in our DFT code, 4 runs (174 to 176 atoms): 257 to 1,278 s each on 8 vCPUs (AMD EPYC, Intel Xeon).", "r²SCAN relaxation and single point, in our DFT code, 4 runs (174 to 176 atoms): 264 to 349 s each on 8 vCPUs (AMD EPYC).", "the molecule O₂ in each method, in our DFT code (2 atoms): 291 s on 8 vCPUs (AMD EPYC).", "single points in HSE06, DD-PBE0, HISS, with the search for lower states, in our DFT code (174 atoms): 38 s on one H200.", "HSE06 relaxation and single point, in our DFT code (174 atoms): 22 s on one H200.", "single points in r²SCAN, HSE06, DD-PBE0, HISS, with the search for lower states, in our DFT code (174 atoms): 124 s on one H200.", "single points in HSE06, with the search for lower states, in our DFT code (174 atoms): 36 s on one H200."]}